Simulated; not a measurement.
{"formula": "Rb3NdDy2S6", "space_group": "C2/m", "property": "refractive index and optical absorption", "method": {"name": "r²SCAN+rVV10 by independent particles, moved to HSE06's gap, without excitons, local fields, phonons or spin–orbit coupling", "program": "our DFT code", "known_error": "We have no test with 4f electrons held in the core, and in our tests on 54 other crystals with direct gaps over 1.2 eV, it missed the refractive index measured below the gap by 3% on average."}, "notes": ["The 4f electrons of Nd and Dy are held in the core, so every transition from or to them is missing, and the real crystal can absorb light below these onsets.", "The onsets share the error of HSE06's gap. In our tests on six semiconductors with 4f electrons in the core, HSE06's gap was narrower than the measured one, mostly an edge of absorption, by 0.35 eV on average and by up to 0.6.", "Coordinates of k are in the reciprocal axes of the conventional cell.", "The remaining notes are on the crystal's structure and ground state.", "Nd and Dy are calculated as trivalent, with their 4f electrons held in the core, so those moments and levels are left out. Their PAW files are pslibrary's, regenerated with an added f projector that was set by agreement with VASP.", "The gap in r²SCAN+rVV10 is usually too narrow, but the 4f levels that are left out, above all Pr's and Tb's, can really lie inside a wide gap, and make the real one narrower still."], "values": {"refractive_index_at_long_wavelengths": 2.15, "electronic_permittivity": 4.64, "refractive_index_at_589_nm": 2.26, "refractive_index_at_589_nm_by_polarisation": {"perpendicular to the ab plane": 2.18, "along b": 2.29, "along a": 2.29}, "birefringence_at_long_wavelengths": 0.094, "birefringence_at_589_nm": 0.119, "abbe_number": 15, "onset_of_direct_absorption_at_1_per_μm_eV": 3.74, "onset_above_band_gap_eV": 0.58, "onset_of_direct_absorption_at_10_per_μm_eV": 3.83, "direct_absorption_at_589_nm_per_μm": 0, "efficiency_of_an_ideal_solar_cell_0.5_μm_thick_by_direct_absorption_percent": 0.4}, "structure": {"cell": {"a": 7.084, "b": 12.269, "c": 7.976, "beta": 107.23}, "sites": [["Rb", "2a", 0, 0, 0], ["Rb", "4g", 0, 0.335, 0], ["Nd", "2d", 0, 0.5, 0.5], ["Dy", "4h", 0, 0.1668, 0.5], ["S", "4i", 0.2229, 0, 0.6954], ["S", "8j", 0.2365, 0.3289, 0.6959]], "relaxed_in": "r²SCAN+rVV10", "starting_structure": "a calculated one from the Alexandria database"}, "ground_state": {"method": "r²SCAN+rVV10", "program": "our DFT code", "energy_above_hull_meV_per_atom": 3, "magnetic_order_without_4f_moments": "none"}, "notes_on_the_results": {"notes": ["Every transition is moved up by 0.63 eV, which makes the least direct gap 3.53 eV, as in HSE06. The band gap in HSE06 is 3.16 eV, and without phonons nothing is absorbed between the two.", "The transition across r²SCAN+rVV10's least direct gap, at a point near k = (0.5, 0.36, −0.47), is weak: its Kane energy 2|p|²/m is 0.01 eV, as a mean over polarisations. The first transition at that point whose mean Kane energy is 1 eV or more lies 0.28 eV higher.", "The polarisations' onsets lie close together: their spread, from where one reaches 1 per μm to where all do, is 0.02 eV.", "Up to 11 eV, the mean ε₂, smoothed by 0.1 eV, has peaks of 6.6 at 4.5 eV, 7.6 at 7.0 eV and 3.4 at 10.0 eV.", "Sunlight (AM1.5G) offers 1.2 mA/cm² above the band gap of 3.16 eV, of which a film 500 nm thick on a mirror, with no reflection at its front, absorbs 0.2 by direct transitions. With only the radiative loss of a perfect absorber with that gap, a film's efficiency would be 0.4%. With so indirect a gap a real film also absorbs with a phonon's help, as silicon does, and could be far more efficient."]}, "run_times": {"this_property": ["Our DFT code, HSE06 single point with band energies (12 atoms, 30 k-points, bands at 5 k-points): 2.9 min on 16 vCPUs (Intel Xeon).", "Our DFT code, r²SCAN+rVV10 single point with independent-particle optics (12 atoms, 60 k-points, 30-point k-mesh for the optics, 123 bands, k·p interpolation between the k-points): 4.0 min on 4 vCPUs (Intel Xeon).", "Our DFT code, r²SCAN+rVV10 single point with independent-particle optics (12 atoms, 60 k-points, 1 k-point for the optics, 41 empty bands): 80 s on 4 vCPUs (Intel Xeon).", "Together these used 67 vCPU-minutes."]}}